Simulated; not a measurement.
{"film": "amorphous Y₂Si₂O₇", "guest": "Ga", "charge": "+1", "method": "Plane-wave PAW DFT in our DFT code, at Γ, in fixed periodic cells with one added atom of the guest. Many starts were proposed by a learned potential, and r²SCAN found every structure here, with a cutoff of 330 eV, coarse grids and a held total spin. Energies are single points at those structures, with a free spin and the program's search for lower electronic states, in r²SCAN, r²SCAN+rVV10 and PBEsol at 570 eV, and in HSE06 and DD-PBE0 at 510 eV. (The cutoffs are smooth, and the program's warnings quote their upper ends, 10% higher.) Another method may prefer another site, spin or path than r²SCAN's. DD-PBE0 is PBE0 with 1/ε∞ of exact exchange, here 0.32. A full shell with a wide gap was tested for a magnetic state only in r²SCAN. There is no spin–orbit coupling, and no thermal or zero-point term. A cell's highest filled and lowest empty Kohn–Sham levels are given where they lie at the guest, shifted for its images, which can put them outside the gap.", "cells": "The film is modelled by 5 periodic cells, with no surface, which were chosen from 8 for a low energy and a wide gap. They were quenched from the melt, with springs to keep hot anions from pairing: 5 by the learned potential NEP89, under 1 GPa, at a median of about 9 K/ps. The learned potential PET-MAD-S 1.6 then annealed each briefly and kept whichever of 210 or more local disturbances lowered it, and r²SCAN+rVV10 relaxed it to zero stress. This record uses 2 of them.", "check_against_measurements": "This film and charge haven't been checked. In the method's main check, which it missed, singly charged ions' barriers in SiO₂ and As₂Se₃ were about a quarter too low. Six looser comparisons were from 56% too low to 31% too high, and four disputed or doubtful measurements were missed by factors of 2 to 9.", "known_errors": "Cells' barriers scatter by a median 21% of their mean. A missed chain leaves a barrier too high, and a missed site too low. Searched twice as hard from another seed, 11 barriers under 2.8 eV moved by a mean of 7% (37% at worst). Higher ones are usually too high: 11 moved by a mean of 12% (39% at worst), mostly downwards. The RPA, at r²SCAN's structures, differed from 113 full shells' barriers by a mean of 4%, and VASP's r²SCAN from 14 barriers by 1%. In cells four times as large, 9 barriers at charge +1 moved by a mean of 1.4%, and 3 other saddles weren't found again. Real films have rarer and deeper traps, and other defects, than a few small cells do.", "film_alone": {"atoms_in_a_cell": {"O": 70, "Si": 20, "Y": 20}, "density_g_per_cm3": 4.04, "r²SCAN_permittivity_at_Γ_as_a_median_of_three_cells": {"static": 10.99, "optical": 3.09}, "gap_at_Γ_eV": {"r²SCAN": 4.9, "r²SCAN+rVV10": 4.79, "PBEsol": 4.26, "HSE06": 6.02, "DD-PBE0": 7.46}}, "definitions": "A cell's barrier is the highest top on the lowest chain of hops found that takes the guest from its lowest site to a site at least 10 Å away, and counts from the lowest site. The search, in r²SCAN, pulled the guest from the low sites in many directions, ran elastic bands between some of them, converged the saddles that mattered, and relaxed to both sides of each. The other methods were run only at the first site and r²SCAN's one or two highest tops, so they can miss their own highest. It's that atom's own barrier, with no field and no other defect. The charge is the whole cell's, and the barrier has no correction for its images. The film's strain energy is that of its atoms as they stand, with the guest taken away, over the untouched film. Its lasting change compares the last site with the first, each emptied and relaxed. Two of the film's atoms count as bonded up to 0.33 Å over their covalent radii's sum, unless both are Si, Ge, B or P and they share two or more N, O or C neighbours. A bond is listed as broken or made only if their distance also changes by over 0.5 Å, and a metal's contacts with metals, Si or Ge aren't listed.", "this_charge's_mean_energy_over_the_stablest_at_mid-gap_eV": {"r²SCAN": 0.0, "HSE06": 0.42}, "methods_spread_percent_of_r²SCAN's": 9, "methods_agree_on_the_cells'_order": true, "rates": {"about": "log₁₀ of the rate a second of such a move, from each method's mean barrier, with an assumed prefactor of 10¹³ a second, no field, and the film and the charge unchanged. An error of 0.2 eV is 1.5 powers of ten at 400 °C.", "100 °C": {"r²SCAN": -20.5, "r²SCAN+rVV10": -20.6, "PBEsol": -17.5, "HSE06": -20.2, "DD-PBE0": -20.1, "r²SCAN's_slowest_and_fastest_cells": [-22.2, -18.7]}, "400 °C": {"r²SCAN": -5.6, "r²SCAN+rVV10": -5.6, "PBEsol": -3.9, "HSE06": -5.4, "DD-PBE0": -5.3, "r²SCAN's_slowest_and_fastest_cells": [-6.5, -4.6]}}, "by_cell": {"cell 2": {"search": "5 paths that a learned potential proposed, 483 pulls (11 of them drawing together atoms of the film that had lost a bond) and 10 bands met 212 sites and 70 converged saddles, in 23,031 force calls, of which the last 3,819 gained little or nothing.", "r²SCAN": {"lowest_site": {"film's_bonds_changed": {"broken": {"Y–O": 19, "Si–O": 1}, "made": {"Y–O": 18, "Si–O": 2}}, "neighbours_Å": "O 2.00, O 2.09, Y 3.24", "guest's_Bader_charge_e": 0.78, "cell's_moment_μB": 0, "highest_filled_level": {"over_the_film's_valence_edge_eV": 0.86, "share_on_the_guest": 0.49}, "film's_strain_energy_eV": -0.5}, "highest_top": {"distance_from_the_lowest_site_Å": 4.4, "film's_bonds_changed_since_then": {"made": {"Y–O": 2}}, "neighbours_Å": "O 1.92, O 2.04, Si 2.80, Y 3.04", "guest's_Bader_charge_e": 0.75, "cell's_moment_μB": 0, "highest_filled_level": {"over_the_film's_valence_edge_eV": 0.52, "share_on_the_guest": 0.44}, "lowest_empty_level": {"over_the_film's_valence_edge_eV": 3.44, "share_on_the_guest": 0.42}, "film's_strain_energy_eV": 0.5}, "hops": [{"top_eV": 2.6, "neighbours_at_the_top_Å": "O 1.92, O 2.04, Si 2.80, Y 3.04", "next_site_eV": 1.54, "neighbours_there_Å": "O 1.90, O 2.06, O 2.17, Y 2.91", "guest_moves_Å": 5.1, "film's_largest_move_Å": 1.1}, {"top_eV": 2.13, "neighbours_at_the_top_Å": "O 2.00, O 2.29, O 2.39, Y 2.87, Y 3.17, Y 3.27", "next_site_eV": 1.97, "neighbours_there_Å": "O 2.05, O 2.12, Y 3.12, Y 3.23", "guest_moves_Å": 1.8, "film's_largest_move_Å": 1.0}, {"top_eV": 2.45, "neighbours_at_the_top_Å": "O 1.94, Y 2.98", "next_site_eV": 0.34, "neighbours_there_Å": "O 2.10, O 2.17, Y 3.17", "guest_moves_Å": 4.6, "film's_largest_move_Å": 0.6}], "film's_bonds_changed_at_the_end": "none", "lasting_change_in_the_film_eV": 0.0}}}, "run_times": ["further relaxations at one charge, in r²SCAN at the searches' cutoff, in our DFT code, 2 runs (111 atoms): 56 to 73 s each on one H100.", "a stretch of the search for hops, in r²SCAN at the searches' cutoff, in our DFT code, 7 runs (111 atoms): 312 to 1,868 s each on one H100.", "searches for saddles and their ends with a learned potential, and not DFT, 6 runs (111 atoms): 348 to 575 s each on one shared H100.", "saddles from proposed paths, in r²SCAN at the searches' cutoff, in our DFT code, 3 runs (111 atoms): 65 to 263 s each on one H100.", "relaxations of the film with the guest taken out, in r²SCAN at the searches' cutoff, in our DFT code, 3 runs (110 atoms): 118 to 634 s each on 4 vCPUs (AMD EPYC 9755).", "single points in r²SCAN, with the search for lower states, in our DFT code, 7 runs (110 to 111 atoms): 113 to 919 s each on 8 vCPUs (AMD EPYC 9755).", "bands that could complete a lower chain, in r²SCAN at the searches' cutoff, in our DFT code (111 atoms): 54 s on one H100.", "single points in r²SCAN, then r²SCAN+rVV10, then PBEsol, with the search for lower states, in our DFT code, 5 runs (111 atoms): 153 to 211 s each on 8 vCPUs (AMD EPYC 9755).", "single points in HSE06, then DD-PBE0, with the search for lower states, in our DFT code, 5 runs (111 atoms): 16 to 47 s each on one H100."]}